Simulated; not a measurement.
{"title": "First ligand exchange, on amorphous Ta₂O₅ with 4.7 OH per nm²: TaCl₅ binds at O–H and loses Cl as HCl", "sort": "first ligand exchange", "process": "Steps of this sort occur in a precursor's half-cycle of atomic layer deposition. These molecules and this surface are one of many combinations that were calculated for comparison, and need not be a working process.", "equation": "O–H* + TaCl₅ → O–TaCl₄* + HCl", "notation": "A star marks what is bound to the surface.", "surface": "amorphous Ta₂O₅ with 4.7 OH per nm²", "molecules": ["TaCl₅, tantalum pentachloride", "HCl, hydrogen chloride"], "series": [{"series": "on several surfaces: TaCl₅ binds at X–H and loses Cl as HCl", "what_changes": "the surface", "here": "amorphous Ta₂O₅ with 4.7 OH per nm²"}, {"series": "on amorphous Ta₂O₅ with 4.7 OH per nm²: TaL₅ binds at O–H and loses L as HL", "what_changes": "the ligand L", "here": "Cl"}, {"series": "on amorphous Ta₂O₅ with 4.7 OH per nm²: TaCl₅ loses one Cl after another, the first as it arrives from the gas", "what_changes": "the number of ligands already lost", "here": 0}], "method": {"slab": "The slab was cut from a glass that the learned potential PET-MAD-S 1.6 quenched from the melt, and that r²SCAN+rVV10 relaxed to zero stress. Its lower part is held, and carries three split water molecules. That potential placed the water, and annealed the slab, and r²SCAN+rVV10 then chose among several forms. This is one patch of 1.3 nm² of one glass, whose sites differ from each other and from other patches'. For this record DFT relaxed all but the 49 held atoms of the slab's 102 (Ta₂₄H₁₂O₆₆), in a periodic cell of 11.13 by 11.42 Å at 92° (1.27 nm²) that is 27.5 Å high.", "dft": "Plane-wave PAW DFT in our DFT code, with a cutoff of 540 eV (around which the plane waves fade out), the Γ point alone, Gaussian smearing of 0.01 eV and a dipole correction. Each gas is one molecule in a box, at the same cutoff. Structures were converged on r²SCAN+rVV10's own forces, to 0.03 eV/Å unless a doubt says otherwise, by our optimiser, in which a learned potential only chooses the next point. Each energy is then a single point with a search for lower electronic states, magnetic ones included. The values in HSE06-D3(BJ), rev-vdW-DF2, RPBE and ωB97M-V are such single points on r²SCAN+rVV10's structures, and not those methods' own minima or saddles. RPBE has no dispersion term, so can put a state that dispersion binds, as it does a large adsorbed molecule, far too high.", "search": "Paths were searched with the potential PET-MAD (PET-MAD-S 1.6, learned from r²SCAN without spin), with D3(BJ) added. From 32 choices of reacting atoms it relaxed 224 poses with the bonds half made, tried to climb from 32 of them to saddles, and drove the bonds from 20 other starts, and found 19 paths, repeats included. The choices were of these sorts: at an OH bonded to one Ta, with that group's own hydrogen; at an OH bonded to two Ta, with that group's own hydrogen; at an OH bonded to one Ta, with the proton of a neighbour, an OH bonded to one Ta; at an OH bonded to one Ta, with the proton of a neighbour, an OH bonded to two Ta; at an OH bonded to two Ta, with the proton of a neighbour, an OH bonded to one Ta; at an OH bonded to two Ta, with that group's own hydrogen, from a start that also touches an O atom bonded to two Ta; at an OH bonded to two Ta, with that group's own hydrogen, from a start that also touches an OH bonded to one Ta; at an OH bonded to one Ta, with that group's own hydrogen, from a start that also touches an OH bonded to two Ta; and 1 more. A second learned potential made 186 further searches for saddles and relaxed 200 poses of the adsorbed gas. 6 of the lowest paths were then tried in DFT. The record gives one that runs downhill from the gas if there is one, and otherwise the lowest, preferring those without side reactions. Each saddle has a negative curvature in DFT, and was followed down on both sides. A lower path, or another reaction altogether, may exist. Any barrier between the gas and the path's start wasn't searched for in DFT.", "zero_point_terms": "They are harmonic, from the vibrations of 12 atoms at and around the reacting bonds, with all the others held. Each is for r²SCAN+rVV10's own states, and needn't suit a method whose value is between others. ", "warnings": "The optimiser's points go through the program's interface for dynamics, which can warn of a trajectory's energy whenever the search jumps to an unrelated structure. A real change of electronic state at a given structure shows against its single point, and is then listed as a doubt."}, "known_errors": ["This sort of step missed our check against measurements. Against 4 measured apparent activation energies, of silanes with silica's OH and of water with Al–CH₃, with zero-point terms added, r²SCAN+rVV10 was off by 0.27 eV on average (31% of their mean size), and too low in 2. On the same structures the error was 0.26 eV (30%) in HSE06-D3(BJ), 0.28 eV (33%) in rev-vdW-DF2, 0.48 eV (56%) in RPBE. Of 5 differences over 0.3 eV between those cases, r²SCAN+rVV10 had the right sign in 3, and was off by 0.45 eV (55%) on average. One reference was measured in supercritical CO₂, and one is our slope through two measured rates. No barrier of a metal precursor, or on a nitride, was checked. As a rough test of energies, one molecule's ligand exchanges in r²SCAN+rVV10 released this share of a whole cycle's measured heat, which includes the film's condensation: 72% for Al₂O₃.", "In 97 random steps of this kind, searched with one potential, a second search with twice the tries found a path more than 0.1 eV lower, or one with no barrier, in 16, where barriers averaged 0.9 eV. Three slower ones hadn't ended, and neither search can find a mechanism that wasn't among its routes.", "On our structures, mostly of non-metals, VASP's single points repeated 133 of r²SCAN+rVV10's barriers to 0.008 eV on average (1% of their mean size), and 159 reaction energies to 0.012 eV (1%). A finer k-mesh moved such values by under 0.01 eV on average (under 1%), and by 0.17 eV at most.", "Energies are electronic ones, extrapolated to no smearing, with no zero-point, thermal or entropy terms and no spin–orbit coupling. They hold for this slab and coverage, and the slab's size wasn't varied for this case."], "doubts": ["Some of these results are doubtful; see the notes after them."], "reacting_bonds": {"site_and_mechanism": "at an OH bonded to one Ta, with the proton of a neighbour, an OH bonded to two Ta", "bonds_to_form": ["H102–Cl104", "Ta103–O100"], "bonds_to_break": ["O84–H102"], "bonds_free_to_break_or_stay": ["Ta103–Cl104"]}, "outcome": "Two saddles were found on the path. The path's largest rise is from the path's start to the products apart.", "values": [{"quantity": "barrier", "definition": "The energy of saddle 2 less that of the path's start. It's the path's largest rise from a minimum to a later saddle. In HSE06-D3(BJ), another of the path's saddles or minima gives a larger value, which is the one given.", "eV": {"r²SCAN+rVV10": 0.58, "HSE06-D3(BJ)": 0.55, "rev-vdW-DF2": 0.48, "RPBE": 0.41, "ωB97M-V": 0.67}, "agreement": "The slab's 4 methods with dispersion span 0.19 eV, or 33% of r²SCAN+rVV10's value.", "zero_point_term_to_add_eV": {"r²SCAN+rVV10": -0.14}}, {"quantity": "saddle's energy from the gas", "definition": "The energy of saddle 2 less that of the reactants apart. It's negative where the saddle lies below the gas's level. In HSE06-D3(BJ), another of the path's saddles or minima gives a larger value, which is the one given.", "eV": {"r²SCAN+rVV10": -1.97, "HSE06-D3(BJ)": -2.22, "rev-vdW-DF2": -1.78, "RPBE": -0.77, "ωB97M-V": -1.93}, "agreement": "The slab's 4 methods with dispersion agree on the sign, and span 0.44 eV, or 22% of r²SCAN+rVV10's value. RPBE, without dispersion, has the same sign as r²SCAN+rVV10.", "zero_point_term_to_add_eV": {"r²SCAN+rVV10": -0.11}}, {"quantity": "reverse barrier, out of an earlier well", "definition": "The energy of saddle 1 less that of intermediate 2. It's the largest such rise on the way back from the path's end. In RPBE and ωB97M-V, another of the path's saddles or minima gives a larger value, which is the one given. Intermediate 2 comes before the step's own change is complete, and from the path's end back to it the largest rise is only 0.02 eV in r²SCAN+rVV10.", "eV": {"r²SCAN+rVV10": 0.06, "HSE06-D3(BJ)": 0.11, "rev-vdW-DF2": 0.06, "RPBE": 0.08, "ωB97M-V": 0.1}, "agreement": "The slab's 4 methods with dispersion span 0.05 eV.", "zero_point_term_to_add_eV": {"r²SCAN+rVV10": 0.0}}, {"quantity": "largest rise", "definition": "Each method's own largest rise from one state to a later one, between the reactants and the products, among the states that it calculated. In r²SCAN+rVV10 it's from the path's start to the products apart.", "eV": {"r²SCAN+rVV10": 1.08, "HSE06-D3(BJ)": 1.02, "rev-vdW-DF2": 0.91, "RPBE": 0.41, "ωB97M-V": 1.0}, "agreement": "The slab's 4 methods with dispersion span 0.17 eV, or 16% of r²SCAN+rVV10's value.", "zero_point_term_to_add_eV": {"r²SCAN+rVV10": -0.14}}, {"quantity": "adsorption energy", "definition": "The energy of the path's start less that of the reactants apart. It's negative where the gas binds. The value includes a change of the surface's own, in which O100–H101 parted. Only places near the reacting sites were searched.", "eV": {"r²SCAN+rVV10": -2.54, "HSE06-D3(BJ)": -2.77, "rev-vdW-DF2": -2.26, "RPBE": -1.17, "ωB97M-V": -2.61}, "agreement": "The slab's 4 methods with dispersion agree on the sign, and span 0.51 eV, or 20% of r²SCAN+rVV10's value. RPBE, without dispersion, has the same sign as r²SCAN+rVV10.", "zero_point_term_to_add_eV": {"r²SCAN+rVV10": 0.03}}, {"quantity": "reaction energy", "definition": "The energy of the products apart less that of the reactants apart. It's negative where the step releases energy. The surface after was relaxed from this path's end, and may not be in its lowest form.", "eV": {"r²SCAN+rVV10": -1.46, "HSE06-D3(BJ)": -1.75, "rev-vdW-DF2": -1.35, "RPBE": -0.85, "ωB97M-V": -1.61}, "agreement": "The slab's 4 methods with dispersion agree on the sign, and span 0.40 eV, or 27% of r²SCAN+rVV10's value. RPBE, without dispersion, has the same sign as r²SCAN+rVV10.", "zero_point_term_to_add_eV": {"r²SCAN+rVV10": -0.11}}, {"quantity": "reaction energy before anything leaves", "definition": "The energy of the path's end less that of the reactants apart.", "eV": {"r²SCAN+rVV10": -1.98, "HSE06-D3(BJ)": -2.27, "rev-vdW-DF2": -1.81, "RPBE": -0.85, "ωB97M-V": -2.04}, "agreement": "The slab's 4 methods with dispersion agree on the sign, and span 0.46 eV, or 23% of r²SCAN+rVV10's value. RPBE, without dispersion, has the same sign as r²SCAN+rVV10.", "zero_point_term_to_add_eV": {"r²SCAN+rVV10": -0.07}}, {"quantity": "desorption energy of what leaves", "definition": "The energy of the products apart less that of the path's end. It includes the surface's relaxation afterwards, and no barrier to it was searched for.", "eV": {"r²SCAN+rVV10": 0.52, "HSE06-D3(BJ)": 0.52, "rev-vdW-DF2": 0.46, "RPBE": 0.0, "ωB97M-V": 0.43}, "agreement": "The slab's 4 methods with dispersion agree on the sign, and span 0.09 eV, or 17% of r²SCAN+rVV10's value.", "zero_point_term_to_add_eV": {"r²SCAN+rVV10": -0.05}}], "rate_constants": {"about": "log₁₀ of rates in s⁻¹ over one saddle at one site, by harmonic transition-state theory. Each takes its method's energies, and r²SCAN+rVV10's quantum vibrations of the atoms that the zero-point terms cover, with those under 50 cm⁻¹ raised to that. The spread is that of the methods with dispersion. It isn't the whole error, since tunnelling, other paths, anharmonic motion and the other atoms' entropy are left out. None is given where a barrier is too low for the theory, or from a molecule that the method binds by under 3kT. They haven't been checked against measurements, and aren't rates of growth or etching.", "tables": [{"of": "From the path's start over saddle 2. The molecule can desorb instead, so this doesn't rank gases by how readily they react. The products lie above this saddle, so the whole step can be far slower.", "rates": [{"celsius": 100, "log10_per_second": {"r²SCAN+rVV10": 7.4, "HSE06-D3(BJ)": 7.9, "rev-vdW-DF2": 8.7, "RPBE": 9.7, "ωB97M-V": 6.1}, "spread_in_decades": 2.6}, {"celsius": 200, "log10_per_second": {"r²SCAN+rVV10": 8.7, "HSE06-D3(BJ)": 9.1, "rev-vdW-DF2": 9.8, "RPBE": 10.5, "ωB97M-V": 7.7}, "spread_in_decades": 2.1}, {"celsius": 300, "log10_per_second": {"r²SCAN+rVV10": 9.6, "HSE06-D3(BJ)": 9.9, "rev-vdW-DF2": 10.4, "RPBE": 11.1, "ωB97M-V": 8.8}, "spread_in_decades": 1.6}, {"celsius": 400, "log10_per_second": {"r²SCAN+rVV10": 10.2, "HSE06-D3(BJ)": 10.5, "rev-vdW-DF2": 10.9, "RPBE": 11.5, "ωB97M-V": 9.5}, "spread_in_decades": 1.4}]}, {"of": "Backwards from intermediate 2 over saddle 1. In RPBE and ωB97M-V another saddle or minimum gives a larger rise, so there the step is probably slower.", "rates": [{"celsius": 100, "log10_per_second": {"r²SCAN+rVV10": 11.4, "HSE06-D3(BJ)": 10.7, "rev-vdW-DF2": 11.4, "RPBE": null, "ωB97M-V": 11.3}, "spread_in_decades": 0.7}, {"celsius": 200, "log10_per_second": {"r²SCAN+rVV10": 11.5, "HSE06-D3(BJ)": 11.0, "rev-vdW-DF2": 11.6, "RPBE": null, "ωB97M-V": 11.5}, "spread_in_decades": 0.6}, {"celsius": 300, "log10_per_second": {"r²SCAN+rVV10": 11.6, "HSE06-D3(BJ)": 11.2, "rev-vdW-DF2": 11.7, "RPBE": null, "ωB97M-V": 11.6}, "spread_in_decades": 0.5}, {"celsius": 400, "log10_per_second": {"r²SCAN+rVV10": 11.7, "HSE06-D3(BJ)": 11.4, "rev-vdW-DF2": 11.8, "RPBE": null, "ωB97M-V": 11.7}, "spread_in_decades": 0.4}]}]}, "notes": ["Where two minima follow each other on the path, the saddle between them wasn't located. They can differ in conformation or in bonding.", "A separate search over sites and conformers found no product of this equation alone that lies more than 0.05 eV below this path's."], "states": {"about": "All of these are r²SCAN+rVV10's, unless a key names another method. An atom's number is its place in the cell, and a bonded neighbour is any atom within about 1.3 times the sum of the covalent radii, which at a saddle can be a mere contact. Energies count from the surface before the step, with any arriving gas far away. An imaginary wavenumber is from DFT's curvature along a direction that the optimiser's model gave, so its size is a lower limit. Stiff vibrations are the harmonic ones above 1300 cm⁻¹, of the atoms around the reacting bonds alone. A slab's gap and edges are those of the whole thin slab at its k-points, surface states and underside included, so they aren't the material's own. Where a molecule has no bound empty level, its LUMO is a state of its box. The dipole is the whole cell's, and is positive where its positive end is on top.", "in_order": [{"state": "the surface before the step", "is": "a minimum", "lengths_Å": {"O84–H102": 0.97}, "stiff_vibrations_per_cm": [3520, 3770], "bonded_neighbours_Å": {"O84": "H102 0.97, Ta83 2.09, Ta77 2.17", "O100": "H101 0.98, Ta83 1.90", "H102": "O84 0.97"}, "bader_charges_e": {"O84": -1.27, "O100": -1.2, "H102": 0.6}, "gap_eV": {"r²SCAN+rVV10": 3.77, "HSE06-D3(BJ)": 4.87}, "band_edges_from_the_vacuum_eV": {"r²SCAN+rVV10": {"highest_filled": -6.63, "lowest_empty": -2.87}, "HSE06-D3(BJ)": {"highest_filled": -7.41, "lowest_empty": -2.54}}, "dipole_e_Å": 0.37}, {"state": "the arriving gas", "is": "a molecule of TaCl₅", "lengths_Å": {"Ta103–Cl104": 2.27}, "bonded_neighbours_Å": {"Ta103": "Cl104 2.27, Cl106 2.27, Cl105 2.27, Cl108 2.32, Cl107 2.32", "Cl104": "Ta103 2.27"}, "bader_charges_e": {"Ta103": 2.56, "Cl104": -0.5}, "homo_lumo_gap_eV": {"r²SCAN+rVV10": 3.79, "HSE06-D3(BJ)": 4.69}}, {"state": "the path's start", "is": "a minimum", "energy_eV": -2.54, "lengths_Å": {"H102–Cl104": 2.03, "Ta103–O100": 1.9, "O84–H102": 0.99, "Ta103–Cl104": 2.49}, "stiff_vibrations_per_cm": [3159, 3198], "bonded_neighbours_Å": {"O84": "H102 0.99, Ta83 2.05, Ta77 2.13", "O100": "Ta103 1.90, Ta83 1.92", "H102": "O84 0.99", "Ta103": "O100 1.90, Cl106 2.31, Cl105 2.33, Cl108 2.34, Cl107 2.45, Cl104 2.49", "Cl104": "Ta103 2.49"}, "bader_charges_e": {"O84": -1.29, "O100": -1.16, "H102": 0.61, "Ta103": 2.73, "Cl104": -0.65, "sum over the atoms from the gas": -0.25}, "gap_eV": {"r²SCAN+rVV10": 3.35, "HSE06-D3(BJ)": 4.26}, "dipole_e_Å": -0.85, "other_bonds_since_the_reactants": "O97–H101 formed, and O100–H101 parted"}, {"state": "saddle 1", "is": "a saddle", "energy_eV": -1.97, "lengths_Å": {"H102–Cl104": 1.82, "Ta103–O100": 1.81, "O84–H102": 1.04, "Ta103–Cl104": 3.87}, "angles_deg": {"O84–H102–Cl104": 171, "Ta103–Cl104–H102": 72, "Cl104–Ta103–O100": 67}, "imaginary_wavenumber_per_cm": 20, "stiff_vibrations_per_cm": [2338, 3150], "bonded_neighbours_Å": {"O84": "H102 1.04, Ta83 1.99, Ta77 2.13", "O100": "Ta103 1.81, Ta83 2.01", "H102": "O84 1.04", "Ta103": "O100 1.81, Cl106 2.27, Cl105 2.29, Cl108 2.31, Cl107 2.44", "Cl104": "none"}, "bader_charges_e": {"O84": -1.28, "O100": -1.14, "H102": 0.6, "Ta103": 2.68, "Cl104": -0.72}, "gap_eV": {"r²SCAN+rVV10": 2.91, "HSE06-D3(BJ)": 3.79}, "dipole_e_Å": -0.74, "other_bonds_since_the_reactants": "O97–H101 formed, and O100–H101 parted"}, {"state": "intermediate 1", "is": "a minimum", "energy_eV": -2.0, "lengths_Å": {"H102–Cl104": 1.84, "Ta103–O100": 1.8, "O84–H102": 1.04, "Ta103–Cl104": 4.35}, "other_bonds_since_the_reactants": "O97–H101 formed, and O100–H101 parted"}, {"state": "intermediate 2", "is": "a minimum", "energy_eV": -2.03, "lengths_Å": {"H102–Cl104": 1.82, "Ta103–O100": 1.79, "O84–H102": 1.05, "Ta103–Cl104": 5.12}, "stiff_vibrations_per_cm": [2266, 3279], "bonded_neighbours_Å": {"O84": "H102 1.05, Ta83 1.98, Ta77 2.16", "O100": "Ta103 1.79, Ta83 2.06", "H102": "O84 1.05", "Ta103": "O100 1.79, Cl105 2.29, Cl106 2.31, Cl108 2.32, Cl107 2.41", "Cl104": "none"}, "bader_charges_e": {"O84": -1.27, "O100": -1.12, "H102": 0.6, "Ta103": 2.67, "Cl104": -0.71}, "gap_eV": {"r²SCAN+rVV10": 2.81, "HSE06-D3(BJ)": 3.69}, "dipole_e_Å": -0.78, "other_bonds_since_the_reactants": "O97–H101 formed, and O100–H101 parted"}, {"state": "saddle 2", "is": "a saddle", "energy_eV": -1.97, "lengths_Å": {"H102–Cl104": 1.46, "Ta103–O100": 1.79, "O84–H102": 1.33, "Ta103–Cl104": 4.83}, "angles_deg": {"O84–H102–Cl104": 173, "Ta103–Cl104–H102": 57, "Cl104–Ta103–O100": 45}, "imaginary_wavenumber_per_cm": 253, "stiff_vibrations_per_cm": [3324], "bonded_neighbours_Å": {"O84": "Ta83 1.93, Ta77 2.08", "O100": "Ta103 1.79, Ta83 2.07", "H102": "Cl104 1.46", "Ta103": "O100 1.79, Cl105 2.29, Cl106 2.32, Cl108 2.32, Cl107 2.41", "Cl104": "H102 1.46"}, "bader_charges_e": {"O84": -1.23, "O100": -1.11, "H102": 0.49, "Ta103": 2.67, "Cl104": -0.58}, "gap_eV": {"r²SCAN+rVV10": 3.64, "HSE06-D3(BJ)": 4.57}, "dipole_e_Å": -0.59, "other_bonds_since_the_reactants": "O97–H101 formed, and O100–H101 parted"}, {"state": "the path's end", "is": "a minimum", "energy_eV": -1.98, "lengths_Å": {"H102–Cl104": 1.34, "Ta103–O100": 1.78, "O84–H102": 1.63, "Ta103–Cl104": 4.89}, "stiff_vibrations_per_cm": [2120, 3346], "bonded_neighbours_Å": {"O84": "Ta83 1.90, Ta77 2.03", "O100": "Ta103 1.78, Ta83 2.09", "H102": "Cl104 1.34", "Ta103": "O100 1.78, Cl105 2.30, Cl108 2.32, Cl106 2.33, Cl107 2.41", "Cl104": "H102 1.34"}, "bader_charges_e": {"O84": -1.22, "O100": -1.11, "H102": 0.42, "Ta103": 2.67, "Cl104": -0.46}, "gap_eV": {"r²SCAN+rVV10": 3.64, "HSE06-D3(BJ)": 4.56}, "dipole_e_Å": -0.47, "other_bonds_since_the_reactants": "O97–H101 formed, and O100–H101 parted"}, {"state": "the surface after the step", "is": "a minimum", "lengths_Å": {"Ta103–O100": 1.77}, "stiff_vibrations_per_cm": [3404], "bonded_neighbours_Å": {"O84": "Ta83 1.88, Ta77 1.97", "O100": "Ta103 1.77, Ta83 2.11", "Ta103": "O100 1.77, Cl105 2.30, Cl106 2.33, Cl108 2.33, Cl107 2.40"}, "bader_charges_e": {"O84": -1.19, "O100": -1.1, "Ta103": 2.67}, "gap_eV": {"r²SCAN+rVV10": 3.59, "HSE06-D3(BJ)": 4.56}, "band_edges_from_the_vacuum_eV": {"r²SCAN+rVV10": {"highest_filled": -7.68, "lowest_empty": -4.09}, "HSE06-D3(BJ)": {"highest_filled": -8.35, "lowest_empty": -3.78}}, "dipole_e_Å": -0.33, "other_bonds_since_the_reactants": "O97–H101 formed, and O100–H101 parted"}, {"state": "the leaving gas", "is": "a molecule of HCl", "lengths_Å": {"H102–Cl104": 1.28}, "stiff_vibrations_per_cm": [2969], "bonded_neighbours_Å": {"H102": "Cl104 1.28", "Cl104": "H102 1.28"}, "bader_charges_e": {"H102": 0.29, "Cl104": -0.29}, "homo_lumo_gap_eV": {"r²SCAN+rVV10": 7.77, "HSE06-D3(BJ)": 8.29}}]}, "structures": {"about": "Positions in Å of the reacting groups and the atoms that hold them, with the vacuum along +z. The slab is periodic in its plane, so two bonded atoms may be printed a cell apart. The minima and saddles are r²SCAN+rVV10's.", "the path's start": "Ta77 6.08 11.74 16.07; Ta83 4.06 8.52 15.15; O84 5.57 9.68 15.91; O100 3.76 8.06 17.00; H102 5.97 9.17 16.67; Ta103 4.14 7.45 18.76; Cl104 6.51 8.04 18.27; Cl105 4.92 6.60 20.79; Cl106 1.95 6.82 19.12; Cl107 4.63 5.27 17.76; Cl108 3.84 9.60 19.64", "saddle 1": "Ta77 6.08 11.71 16.06; Ta83 4.08 8.53 15.12; O84 5.50 9.66 15.94; O100 3.64 8.07 17.02; H102 6.01 9.15 16.70; Ta103 3.37 7.42 18.70; Cl104 7.02 8.53 18.08; Cl105 4.77 7.24 20.50; Cl106 1.33 6.41 18.81; Cl107 4.36 5.32 17.94; Cl108 2.59 9.45 19.47", "saddle 2": "Ta77 6.02 11.63 16.08; Ta83 4.12 8.55 15.12; O84 5.41 9.64 16.05; O100 3.27 8.17 16.97; H102 6.07 9.00 17.02; Ta103 2.04 8.62 18.18; Cl104 6.86 8.44 18.12; Cl105 2.84 8.48 20.32; Cl106 -0.06 9.06 17.27; Cl107 1.26 6.35 18.45; Cl108 2.44 10.91 18.16", "the path's end": "Ta77 6.00 11.60 16.09; Ta83 4.14 8.56 15.12; O84 5.39 9.66 16.04; O100 3.28 8.14 16.98; H102 6.20 8.83 17.19; Ta103 2.05 8.58 18.18; Cl104 6.93 8.35 18.20; Cl105 2.86 8.33 20.32; Cl106 0.00 9.13 17.22; Cl107 1.14 6.36 18.40; Cl108 2.52 10.85 18.29"}, "notes_on_the_results": {"doubts": ["By the path's start, O100–H101 parted too. The equation doesn't show that, and the energies include it."]}, "run_times": ["search for the step's paths with the learned potential PET-MAD and D3(BJ) (108 atoms): 5,935 s on 16 vCPUs (Intel Xeon).", "first guesses at the step's saddles with the learned potential PET-MAD and D3(BJ) (108 atoms): 530 s on 16 vCPUs (AMD EPYC).", "searches for saddles and their ends with a learned potential, and not DFT, 3 runs (108 atoms): 34 to 329 s each on one shared H100.", "turning groups about their bonds, with no energies: 1 s on 4 vCPUs (Intel Xeon).", "relaxations with a learned potential, and not DFT, 2 runs (106 to 108 atoms): 34 to 47 s each on one shared H100.", "checks of the proposed structures with the learned potential PET-MAD and D3(BJ), 2 runs (108 atoms): 52 to 329 s each on 8 vCPUs (AMD EPYC, Intel Xeon).", "r²SCAN+rVV10 relaxation in our DFT code, with the learned potential PET-MAD choosing the steps, 8 runs (102 to 108 atoms): 54 to 306 s each on 16 vCPUs (AMD EPYC, Intel Xeon).", "r²SCAN+rVV10 single point in our DFT code, with a search for lower electronic states, 14 runs (102 to 108 atoms): 82 to 341 s each on 16 vCPUs (AMD EPYC, AMD EPYC 9755, Intel Xeon, Intel Xeon 6975P-C).", "r²SCAN+rVV10 relaxation of a molecule in our DFT code, with the learned potential PET-MAD choosing the steps, 2 runs (2 to 6 atoms): 15 to 23 s each on 8 vCPUs (AMD EPYC).", "r²SCAN+rVV10 single point of a molecule in our DFT code, with a search for lower electronic states, 2 runs (2 to 6 atoms): 23 to 27 s each on 8 vCPUs (AMD EPYC).", "r²SCAN+rVV10 search for saddles and their ends in our DFT code, with the learned potential PET-MAD choosing the steps (108 atoms): 1,272 s on 16 vCPUs (Intel Xeon).", "search for the lowest product with the learned potential PET-MAD and D3(BJ) (108 atoms): 480 s on 16 vCPUs (AMD EPYC).", "rev-vdW-DF2 single point of a molecule in our DFT code, with a search for lower electronic states, 2 runs (2 to 6 atoms): 16 to 38 s each on 8 vCPUs (AMD EPYC, Intel Xeon).", "RPBE single point of a molecule in our DFT code, with a search for lower electronic states, 2 runs (2 to 6 atoms): 8 to 23 s each on 8 vCPUs (AMD EPYC, Intel Xeon).", "HSE06-D3(BJ) single point of a molecule in our DFT code, with a search for lower electronic states, 2 runs (2 to 6 atoms): 13 to 58 s each on 8 vCPUs (AMD EPYC, Intel Xeon).", "ωB97M-V single point of a molecule in our DFT code, with a search for lower electronic states, 2 runs (2 to 6 atoms): 37 to 98 s each on 8 vCPUs (AMD EPYC, Intel Xeon).", "rev-vdW-DF2 single point in our DFT code, with a search for lower electronic states, 2 runs (102 to 108 atoms): 57 to 95 s each on 16 vCPUs (Intel Xeon).", "RPBE single point in our DFT code, with a search for lower electronic states, 2 runs (102 to 108 atoms): 37 to 51 s each on 16 vCPUs (AMD EPYC, Intel Xeon).", "HSE06-D3(BJ) single point in our DFT code, with a search for lower electronic states (102 atoms): 23 s on one H100.", "ωB97M-V single point in our DFT code, with a search for lower electronic states (102 atoms): 47 s on one H100.", "rev-vdW-DF2 single points on 5 structures in our DFT code, with a search for lower electronic states (108 atoms): 243 s on 16 vCPUs (AMD EPYC).", "RPBE single points on 5 structures in our DFT code, with a search for lower electronic states (108 atoms): 200 s on 16 vCPUs (AMD EPYC).", "HSE06-D3(BJ) single points on 5 structures in our DFT code, with a search for lower electronic states (108 atoms): 94 s on one H100.", "ωB97M-V single points on 5 structures in our DFT code, with a search for lower electronic states (108 atoms): 236 s on one H100.", "r²SCAN+rVV10 force constants by finite differences in our DFT code, 7 runs (102 to 108 atoms): 424 to 1,144 s each on 16 vCPUs (AMD EPYC, Intel Xeon 6975P-C).", "r²SCAN+rVV10 force constants by finite differences in our DFT code, 2 runs (2 to 6 atoms): 30 to 253 s each on 8 vCPUs (AMD EPYC, Intel Xeon).", "HSE06-D3(BJ) single point in our DFT code, with a search for lower electronic states (108 atoms): 419 s on 16 vCPUs (AMD EPYC).", "ωB97M-V single point in our DFT code, with a search for lower electronic states (108 atoms): 3,480 s on 16 vCPUs (Intel Xeon)."]}